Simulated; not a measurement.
{"film": "amorphous In–Ga–Zn oxide (In:Ga:Zn = 5:1:6)", "defect": "one added H", "series": "Added H atoms in amorphous In–Ga–Zn oxide (In:Ga:Zn = 5:1:6), from site to site", "method": "Plane-wave PAW DFT in our DFT code, at the one k-point (¼, ¼, ¼) and at the film's own fixed lattice. r²SCAN found the structures, with the middle of a smooth cutoff at 330 eV in the searches and then at 540 eV. HSE06, DD-PBE0 and HISS are single points at those structures, at 510 eV. DD-PBE0 has 1/ε∞ = 0.256 of exact exchange, by the film's calculated ε∞, and HISS is a double range-separated hybrid. An even number of electrons was relaxed without spin, and then tested for a lower magnetic state in r²SCAN, but in the hybrids only at saddles with a narrow gap. \"HSE06, relaxed\" is no single point, but has each structure converged again in HSE06. At each charge DFT relaxed starting structures about the site, and for a full shell that stayed there a learned potential proposed more. The lowest form at the site was taken, which needn't be the lowest in the cell. Where hops were searched, it then settled, step by step, into any lower minimum that it reaches with its electrons kept, either over less than 0.2 eV or, if that minimum is no hop away, by a way no higher than its lowest hop. Values are for the settled form unless they say otherwise. H was searched throughout one sphere, of radius 3.5 Å about an O, so its forms lie at different places. At +1 it's a hydroxyl. At −1 it was searched as H⁻ on metal, and separately as a hydroxyl beside two electrons that metals trap within 4.2 Å of the H, and a level takes the lower of those in each method unless it says otherwise. That second search mostly began by drawing two metals together as the O between them made way. It had no learned potential, hops or settling, so how fast its form arises is unknown, and charge 0 wasn't started from it. A hop moves an O or H by over 1.5 Å to another site, or changes what an H is bonded to. It keeps any trapped electrons at every minimum and saddle on its way, and in r²SCAN has a barrier back of at least 0.15 eV. Its barrier is r²SCAN's highest saddle over the start, with no zero-point energy or correction for images. Where it has several, those within 0.1 eV of that one were tested too, and some lower ones, as where its prefactor is large. Its rate adds the waiting time over any of them that lengthens the wait by a quarter or more in some method. An untested one may still be the slowest. A rate is along that one way, and counts no time in any minimum but the start. A hop's end may fall further. A single hop may be undone, so these aren't the activation energies of diffusion. Climbing-image nudged elastic bands (NEBs) ran towards the likeliest neighbouring minima. A saddle was sought at each hump, and any that converged was relaxed down both sides, until saddles, or NEBs with no hump, joined the two ends, or a few rounds had run. The lowest hops found are given, with each sort of end in turn. Rates are from harmonic transition-state theory with quantum modes and no thermal expansion, times Skodje and Truhlar's tunnelling factor for a parabolic barrier. A prefactor is one saddle's rate divided by exp(−barrier/kT), so it includes the zero-point energy, which the barrier leaves out. Every method's rate has r²SCAN's prefactor, in which any other mode within 15 cm⁻¹ of zero counts as 15. The modes are the whole cell's, at the lower cutoff. Structures and charges are r²SCAN's. In, Ga and Zn count as bonded to O within 2.65, 2.35 and 2.5 Å, and to H within 2.45, 2.2 and 2.25. A bond to O is broken or made if it passes that by 0.15 Å on both sides. Coordinates are in Å from the O, the vacant site, the H or the middle of two H.", "film's_making": "The film is modelled by 7 cubic, periodic and stoichiometric cells of 162 atoms, with no surface and no hydrogen of their own. A learned potential cooled each from a melt, at 10 K/ps from 1,900 to 700 K, at no pressure. 1 more of this film's cells was dropped for beginning to crystallise. r²SCAN relaxed the cells to zero pressure, though a cube keeps a shear stress of about 1 GPa, and aged them: it put a vacancy (neutral, and +2) or a proton at each O, or a hydride beside each metal atom, relaxed, undid that and relaxed again, and kept any form that was over 0.04 eV lower with no O–O or metal–metal bond. A wider search can still find lower ones. A sputtered or ALD film isn't made so, and its structure may differ.", "known_errors": "At 34 sites r²SCAN's search was repeated with twice the effort and another seed. Of their 50 lowest barriers, 37 stayed within 0.05 eV. The rest moved by a median of 24%, and three several-fold, mostly as the defect began in another form. At the full cutoff and with opposite finite differences, 12 hops' r²SCAN prefactors moved by 0.08 of a decade (root mean square; 20%), but the harmonic approximation itself wasn't tested. Converged again in cells eight times as large, in r²SCAN at the lower cutoff, 61 barriers moved by 0.10 eV (root mean square; 12% of their mean), and most where the defect rearranges the film widely. Nine more had saddles whose filled level lay over r²SCAN's conduction edge or within 0.3 eV of it, and at least four of those ionised. Even with their electrons kept at the defect, the nine fell by 25% on average (17% in HSE06 at those structures), and two by over 75%. At the same structures, 31 r²SCAN barriers differed in VASP by 0.05 eV (root mean square; 6%). Against the RPA at the same structures, 36 barriers of defects with H were on average 12% lower in r²SCAN, and 7 to 8% in HSE06 and DD-PBE0, while HISS's scattered by 12%. For 24 of bare vacancies, the root mean square difference was 5% in HSE06 and DD-PBE0, 10% in r²SCAN and 14% in HISS. ", "lab_check": "We found no measurement of single hops in a film, or of H⁻'s, so only H⁺'s long-range diffusion was tested. For H⁺ in crystalline In₂O₃, HSE06's diffusivity at 450 °C was 6 times the measured one, within our bar of 30 times, but its activation energy was 44% (0.21 eV) too high, which misses our bar of 25%. In amorphous InGaZnO₄, HSE06's diffusivity (a geometric mean of eight cells) was off from four measured ones by a factor of 12 (from the logarithms' root mean square), within the bar of 30, being about 12 times too low at 100 °C and 19 times too high at 400. Its activation energy was 54% (0.44 eV) over the slope through those four, which misses the bar of 25%, and the other methods' were 46 to 68% over. The search was widened after the first comparison, in which HSE06 had a factor of 14 and 61%. The four are from one study, by way of a later paper's figure, of films rich in H whose ratio we took to be 1:1:1, and don't lie on one line: deuterium's slope up to 200 °C is 0.89 eV, and H's from 300 °C is 1.29. In crystalline ZnO, where we set no bar as measured slopes disagree, HSE06's diffusivity at 300 °C was about 85 times two measured ones, which traps may lower. Models of films' anneals and transistors' drift that were built on like calculations have missed their tests against measurements.", "cell": {"atoms": "In30 Ga6 Zn36 O90", "side_Å": 12.76, "film's_density_g/cm³": 6.14}, "site": "cell 2, site 109, an O that was chosen at random, apart from its cell's others", "charges": [{"charge": "+1", "start": {"hydrogen_is": "a hydroxyl", "hydrogen": [{"nearest_O_Å": 0.972, "next_O_Å": 2.39, "between_those_O_Å": 3.13, "nearest_O's_metals": "Zn at 2.12 Å (4 O), Zn at 2.18 Å (4 O), In at 2.22 Å (5 O)", "Bader_charge_e": 0.58}]}, "search": "16 relaxations at neighbouring places, 34 NEBs and 34 saddles", "hops": [{"hop": "the proton moves to another O", "saddles_on_the_way": 1, "H_moves_Å": [1.07], "film's_change": {"furthest_move": "In by 0.89 Å", "move_over_0.5_Å": "1 In", "bonds_broken": "2 In–O and 1 Zn–O", "bonds_made": "1 In–O"}, "saddle": {"its_unstable_mode_moves_most": "H", "hydrogen": [{"nearest_O_Å": 1.218, "next_O_Å": 1.24, "between_those_O_Å": 2.44, "nearest_O's_metals": "Zn at 2.05 Å (4 O), Zn at 2.07 Å (4 O), In at 2.16 Å (5 O)", "Bader_charge_e": 0.6}], "atoms_within_3.5_Å_of_the_moving_H_xyz": "H 0.00 0.00 0.00; O 1.11 0.04 0.51; O -1.09 -0.33 -0.48; Zn 1.62 -0.97 -1.20; In -1.93 0.21 1.57; In -0.99 -2.49 -0.24; O -1.06 -1.77 1.77; Zn -0.97 -0.16 -2.55; In 0.93 -1.13 2.31; O 0.98 0.05 -2.69; Zn 2.24 1.68 1.08; O -0.26 0.50 3.10; O 0.75 -2.86 -1.55; O -2.68 1.95 0.52; O 2.07 2.54 -0.74; Zn 1.24 1.98 -2.60", "imaginary_wavenumber_cm⁻¹": 954}, "end": {"hydrogen_is": "a hydroxyl", "hydrogen": [{"nearest_O_Å": 0.988, "next_O_Å": 1.86, "between_those_O_Å": 2.78, "nearest_O's_metals": "In at 2.21 Å (5 O), Zn at 2.24 Å (4 O), In at 2.46 Å (5 O)", "Bader_charge_e": 0.58}]}, "end_over_the_start_eV": {"r²SCAN": 0.11, "HSE06": 0.14, "DD-PBE0": 0.15, "HISS": 0.28, "HSE06, relaxed": 0.1}, "barrier_eV": {"r²SCAN": 0.31, "HSE06": 0.37, "DD-PBE0": 0.38, "HISS": 0.58, "HSE06, relaxed": 0.37}, "barrier's_range_across_methods": {"eV": 0.27, "percent_of_their_mean": 68}, "zero-point_change_eV": -0.14, "rates": {"100 °C": {"prefactor_THz": 160.0, "log10_of_the_rate_per_second": {"r²SCAN": 10.1, "HSE06": 9.2, "DD-PBE0": 9.1, "HISS": 6.4, "HSE06, relaxed": 9.2}, "range_in_decades": 3.6, "H's_rate_over_D's": 3.5}, "250 °C": {"prefactor_THz": 47.0, "log10_of_the_rate_per_second": {"r²SCAN": 10.7, "HSE06": 10.1, "DD-PBE0": 10.0, "HISS": 8.1, "HSE06, relaxed": 10.1}, "range_in_decades": 2.6, "H's_rate_over_D's": 2.7}, "400 °C": {"prefactor_THz": 24.0, "log10_of_the_rate_per_second": {"r²SCAN": 11.1, "HSE06": 10.6, "DD-PBE0": 10.5, "HISS": 9.1, "HSE06, relaxed": 10.6}, "range_in_decades": 2.0, "H's_rate_over_D's": 2.2}}}, {"hop": "the proton moves to another O", "saddles_on_the_way": 4, "at_the_highest": "a rearrangement on the way", "H_moves_Å": [3.63], "film's_change": {"furthest_move": "Zn by 1.06 Å", "move_over_0.5_Å": "3 Zn, 7 O and 3 In", "bonds_broken": "2 In–O and 3 Zn–O", "bonds_made": "2 In–O and 3 Zn–O"}, "saddle": {"its_unstable_mode_moves_most": "H", "hydrogen": [{"nearest_O_Å": 0.979, "next_O_Å": 1.77, "between_those_O_Å": 2.58, "nearest_O's_metals": "Zn at 1.92 Å (4 O), Zn at 1.93 Å (4 O), Zn at 2.06 Å (4 O)", "Bader_charge_e": 0.61}], "atoms_within_3.5_Å_of_the_moving_H_xyz": "H 0.00 0.00 0.00; O 0.13 -0.58 -0.77; O -1.29 0.32 1.18; Zn -1.77 -0.59 -1.12; Zn 0.56 -0.13 2.14; O 0.92 2.01 0.93; Zn 1.07 0.28 -2.22; O 1.60 -1.65 1.29; Zn 0.76 -2.51 -0.38; Zn -1.01 2.26 1.37; O 1.58 2.17 -1.94; O -2.52 0.83 -2.11; O -1.26 3.19 -0.37; O 3.00 -0.16 -1.78", "imaginary_wavenumber_cm⁻¹": 91}, "end": {"hydrogen_is": "a hydroxyl", "hydrogen": [{"nearest_O_Å": 0.976, "next_O_Å": 2.0, "between_those_O_Å": 2.96, "nearest_O's_metals": "Zn at 1.93 Å (4 O), Zn at 1.99 Å (4 O), Zn at 2.08 Å (4 O)", "Bader_charge_e": 0.58}]}, "end_over_the_start_eV": {"r²SCAN": 0.43, "HSE06": 0.53, "DD-PBE0": 0.54, "HISS": 0.75, "HSE06, relaxed": 0.47}, "barrier_eV": {"r²SCAN": 0.65, "HSE06": 0.72, "DD-PBE0": 0.72, "HISS": 0.9, "HSE06, relaxed": 0.72}, "barrier's_range_across_methods": {"eV": 0.26, "percent_of_their_mean": 35}, "zero-point_change_eV": -0.03, "rates": {"100 °C": {"prefactor_THz": 3.4, "log10_of_the_rate_per_second": {"r²SCAN": 3.8, "HSE06": 2.8, "DD-PBE0": 2.7, "HISS": 0.3, "HSE06, relaxed": 2.9}, "range_in_decades": 3.5, "H's_rate_over_D's": 1.1}, "250 °C": {"prefactor_THz": 2.9, "log10_of_the_rate_per_second": {"r²SCAN": 6.2, "HSE06": 5.6, "DD-PBE0": 5.5, "HISS": 3.8, "HSE06, relaxed": 5.6}, "range_in_decades": 2.5, "H's_rate_over_D's": 1.1}, "400 °C": {"prefactor_THz": 2.7, "log10_of_the_rate_per_second": {"r²SCAN": 7.6, "HSE06": 7.1, "DD-PBE0": 7.0, "HISS": 5.7, "HSE06, relaxed": 7.1}, "range_in_decades": 1.9, "H's_rate_over_D's": 1.0}}}, {"hop": "the proton moves to another O", "saddles_on_the_way": 3, "H_moves_Å": [2.0], "film's_change": {"furthest_move": "Zn by 0.83 Å", "move_over_0.5_Å": "1 Zn and 1 In", "bonds_broken": "2 In–O and 2 Zn–O", "bonds_made": "1 In–O and 1 Zn–O"}, "saddle": {"its_unstable_mode_moves_most": "H", "hydrogen": [{"nearest_O_Å": 1.213, "next_O_Å": 1.24, "between_those_O_Å": 2.45, "nearest_O's_metals": "Zn at 2.07 Å (4 O), Zn at 2.13 Å (4 O), In at 2.20 Å (5 O)", "Bader_charge_e": 0.62}], "atoms_within_3.5_Å_of_the_moving_H_xyz": "H 0.00 0.00 0.00; O -0.18 -1.01 0.66; O 0.39 0.98 -0.67; Zn 1.16 0.04 1.93; Zn -0.06 -2.26 -0.99; Zn -0.48 0.55 -2.56; Ga -0.59 2.64 -0.71; O 2.70 -0.16 0.80; In 2.48 1.47 -0.67; O -0.69 -1.38 -2.56; O -1.61 2.55 0.74; O 1.75 -2.73 -0.70; In -0.61 -2.40 2.30; Zn 2.41 -2.26 1.10", "imaginary_wavenumber_cm⁻¹": 937}, "end": {"hydrogen_is": "a hydroxyl", "hydrogen": [{"nearest_O_Å": 0.993, "next_O_Å": 1.76, "between_those_O_Å": 2.73, "nearest_O's_metals": "Ga at 1.98 Å (4 O), In at 2.17 Å (6 O), Zn at 2.21 Å (4 O)", "Bader_charge_e": 0.62}]}, "end_over_the_start_eV": {"r²SCAN": 0.48, "HSE06": 0.57, "DD-PBE0": 0.57, "HISS": 0.75, "HSE06, relaxed": 0.57}, "barrier_eV": {"r²SCAN": 0.68, "HSE06": 0.79, "DD-PBE0": 0.8, "HISS": 1.03, "HSE06, relaxed": 0.8}, "barrier's_range_across_methods": {"eV": 0.36, "percent_of_their_mean": 44}, "zero-point_change_eV": -0.18, "rates": {"100 °C": {"prefactor_THz": 1500.0, "log10_of_the_rate_per_second": {"r²SCAN": 6.0, "HSE06": 4.6, "DD-PBE0": 4.4, "HISS": 1.2, "HSE06, relaxed": 4.4}, "range_in_decades": 4.8, "H's_rate_over_D's": 3.1}, "250 °C": {"prefactor_THz": 400.0, "log10_of_the_rate_per_second": {"r²SCAN": 8.1, "HSE06": 7.0, "DD-PBE0": 6.9, "HISS": 4.6, "HSE06, relaxed": 6.9}, "range_in_decades": 3.4, "H's_rate_over_D's": 2.5}, "400 °C": {"prefactor_THz": 200.0, "log10_of_the_rate_per_second": {"r²SCAN": 9.2, "HSE06": 8.4, "DD-PBE0": 8.3, "HISS": 6.6, "HSE06, relaxed": 8.4}, "range_in_decades": 2.7, "H's_rate_over_D's": 2.2}}}]}, {"charge": "−1", "start": {"hydrogen_is": "H on metal", "hydrogen": [{"nearest_O_Å": 2.401, "its_metals": "Zn at 1.60 Å (3 O), Zn at 1.71 Å (4 O)", "Bader_charge_e": -0.4}]}, "search": "42 relaxations at neighbouring places, 17 NEBs and 22 saddles", "ionising": "It can give electrons to the conduction band, as it becomes a hydroxyl. In r²SCAN the lowest such way found has its top 0.68 eV over the start. That is only an upper bound, and has no rate, since the band lies well over its true edge at this k-point. That way is lower than any hop that was found at this charge, so in r²SCAN it would probably ionise first.", "hops": [{"hop": "H moves among the metals", "saddles_on_the_way": 3, "H_moves_Å": [2.82], "film's_change": {"furthest_move": "O by 1.43 Å", "move_over_0.5_Å": "5 O and 1 Zn", "bonds_broken": "1 In–O and 2 Zn–O", "bonds_made": "4 Zn–O"}, "saddle": {"its_unstable_mode_moves_most": "H", "hydrogen": [{"nearest_O_Å": 2.294, "its_metals": "Zn at 1.81 Å (4 O), Zn at 2.07 Å (4 O), In at 2.33 Å (5 O)", "Bader_charge_e": -0.45}], "atoms_within_3.5_Å_of_the_moving_H_xyz": "H 0.00 0.00 0.00; Zn 0.12 0.80 -1.62; Zn -1.46 1.40 0.44; Zn 1.03 1.17 1.64; O 0.38 2.26 0.00; In -1.12 -2.00 -0.46; O -2.46 -0.39 0.27; O -0.62 -1.04 -2.22; O 1.12 -2.31 -0.23; O -0.81 1.09 2.32; In 1.13 -2.06 1.83; O 2.00 0.42 -2.21; Zn 1.52 -1.63 -2.06; O -0.65 -1.86 2.83; O 2.01 -0.48 2.77", "imaginary_wavenumber_cm⁻¹": 139}, "end": {"hydrogen_is": "H on metal", "hydrogen": [{"nearest_O_Å": 2.366, "its_metals": "Zn at 1.66 Å (4 O), In at 2.02 Å (4 O)", "Bader_charge_e": -0.47}]}, "end_over_the_start_eV": {"r²SCAN": 0.47, "HSE06": 0.52, "DD-PBE0": 0.52, "HISS": 0.61, "HSE06, relaxed": 0.52}, "barrier_eV": {"r²SCAN": 0.9, "HSE06": 0.95, "DD-PBE0": 0.96, "HISS": 1.15, "HSE06, relaxed": 0.95}, "barrier's_range_across_methods": {"eV": 0.25, "percent_of_their_mean": 26}, "zero-point_change_eV": -0.09, "rates": {"100 °C": {"prefactor_THz": 64.0, "log10_of_the_rate_per_second": {"r²SCAN": 1.7, "HSE06": 1.0, "DD-PBE0": 0.9, "HISS": -1.7, "HSE06, relaxed": 0.9}, "range_in_decades": 3.4, "H's_rate_over_D's": 1.6}, "250 °C": {"prefactor_THz": 36.0, "log10_of_the_rate_per_second": {"r²SCAN": 4.9, "HSE06": 4.5, "DD-PBE0": 4.3, "HISS": 2.5, "HSE06, relaxed": 4.4}, "range_in_decades": 2.4, "H's_rate_over_D's": 1.4}, "400 °C": {"prefactor_THz": 28.0, "log10_of_the_rate_per_second": {"r²SCAN": 6.7, "HSE06": 6.4, "DD-PBE0": 6.3, "HISS": 4.8, "HSE06, relaxed": 6.3}, "range_in_decades": 1.9, "H's_rate_over_D's": 1.2}}}, {"hop": "H moves among the metals", "saddles_on_the_way": 2, "H_moves_Å": [2.86], "film's_change": {"furthest_move": "O by 1.41 Å", "move_over_0.5_Å": "4 O and 4 Zn", "bonds_broken": "1 In–O and 3 Zn–O", "bonds_made": "5 Zn–O"}, "saddle": {"its_unstable_mode_moves_most": "Zn", "hydrogen": [{"nearest_O_Å": 2.469, "its_metals": "Zn at 1.68 Å (4 O), Zn at 2.09 Å (3 O)", "Bader_charge_e": -0.44}], "atoms_within_3.5_Å_of_the_moving_H_xyz": "H 0.00 0.00 0.00; Zn -1.56 -0.03 -0.63; Zn 1.83 0.04 1.02; O 2.20 0.90 -0.68; O 0.26 2.41 0.89; Zn 1.12 0.21 -2.40; O -2.38 0.29 1.23; O -1.52 -2.21 -0.28; O 1.71 -1.91 0.98; Ga 1.14 2.49 -0.67; Zn -1.73 2.12 0.90; O -1.33 -0.17 -2.69; In -1.80 -1.65 1.89; O 1.02 -1.77 -2.36; O -2.34 1.89 -0.98; Zn -0.97 -2.02 -2.26; O 0.46 2.10 -2.36; Zn 1.65 -2.69 -0.83", "imaginary_wavenumber_cm⁻¹": 77}, "end": {"hydrogen_is": "H on metal", "hydrogen": [{"nearest_O_Å": 2.398, "its_metals": "Zn at 1.65 Å (4 O), Zn at 1.93 Å (4 O)", "Bader_charge_e": -0.44}]}, "end_over_the_start_eV": {"r²SCAN": 1.03, "HSE06": 1.12, "DD-PBE0": 1.12, "HISS": 1.24, "HSE06, relaxed": 1.11}, "barrier_eV": {"r²SCAN": 1.19, "HSE06": 1.28, "DD-PBE0": 1.29, "HISS": 1.41, "HSE06, relaxed": 1.28}, "barrier's_range_across_methods": {"eV": 0.22, "percent_of_their_mean": 17}, "zero-point_change_eV": -0.06, "rates": {"100 °C": {"prefactor_THz": 6.1, "log10_of_the_rate_per_second": {"r²SCAN": -3.2, "HSE06": -4.6, "DD-PBE0": -4.6, "HISS": -6.2, "HSE06, relaxed": -4.6}, "range_in_decades": 3.0, "H's_rate_over_D's": 1.5}, "250 °C": {"prefactor_THz": 4.0, "log10_of_the_rate_per_second": {"r²SCAN": 1.2, "HSE06": 0.2, "DD-PBE0": 0.2, "HISS": -1.0, "HSE06, relaxed": 0.2}, "range_in_decades": 2.1, "H's_rate_over_D's": 1.3}, "400 °C": {"prefactor_THz": 3.3, "log10_of_the_rate_per_second": {"r²SCAN": 3.6, "HSE06": 2.9, "DD-PBE0": 2.9, "HISS": 2.0, "HSE06, relaxed": 2.9}, "range_in_decades": 1.7, "H's_rate_over_D's": 1.2}}}]}], "note_on_the_runs": "A run of rough relaxations has up to four, with the time of all and the steps of the longest.", "run_times": ["rough r²SCAN relaxations of a search, in our DFT code, 16 runs (163 atoms): 96 to 611 s each on 8 vCPUs (AMD EPYC, Intel Xeon).", "rough r²SCAN bands, with their saddles and descents, in our DFT code, 51 runs (163 atoms): 166 to 1,987 s each on 8 vCPUs (AMD EPYC).", "r²SCAN saddle search and single point, in our DFT code, 6 runs (163 atoms): 277 to 322 s each on 8 vCPUs (AMD EPYC).", "single points in HSE06, DD-PBE0, HISS, with the search for lower states, in our DFT code, 10 runs (163 atoms): 36 to 52 s each on one H200.", "HSE06 saddle search and single point, in our DFT code, 5 runs (163 atoms): 26 to 35 s each on one H200.", "r²SCAN relaxation and single point, in our DFT code, 5 runs (163 atoms): 187 to 277 s each on 8 vCPUs (AMD EPYC).", "HSE06 relaxation and single point, in our DFT code, 5 runs (163 atoms): 20 to 31 s each on one H200.", "the whole cell's rough r²SCAN force constants, by finite differences, in our DFT code, 7 runs (163 atoms): 158 to 224 s each on one H200.", "the whole cell's rough r²SCAN force constants, by finite differences, in our DFT code (163 atoms): 178 s on one H100.", "single points in r²SCAN, HSE06, DD-PBE0, HISS, with the search for lower states, in our DFT code, 2 runs (163 atoms): 42 to 51 s each on one H100."]}